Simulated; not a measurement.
{"formula": "Rh6PtAl", "space_group": "C2/m", "property": "relaxed structure and formation energy", "method": {"name": "r²SCAN", "program": "dft", "known_error": "On alloys and other crystals with few anions or none in our tests, it missed measured formation enthalpies by 0.05 eV per atom and volumes by 1.5% on average. Its competing phases and elements may have used any of our builds. Put on one zero, their energies agreed within 0.13 meV per atom in nine of ten, but about one magnetic run in fifty ended in another state."}, "notes": ["A learned potential took the relaxation's first steps, and DFT finished it. No distortion of lower symmetry was looked for, except any that an order of spins or orbitals brings, so the crystal may be unstable against one.", "The values with spin–orbit coupling rest on a further run, with no atom moved. All the others leave it out.", "The hull is built from a list of measured and predicted phases of these elements, in the same method. Most of those were relaxed by a learned potential and then loosely by DFT, which in a few left the potential's cell as it was.", "In our tests the cohesive energies of 22 transition metals missed by 0.4 eV per atom on average, and a compound carries its elements' errors in proportion.", "The states at the Fermi level are averaged over about 0.1 eV.", "A label such as Rh1 counts that element's sites, in the structure's order.", "The formation energy is relative to fcc Rh, fcc Pt and fcc Al.", "Our list of phases has no other structure of this formula, so none was compared."], "structure": {"cell": {"a": 8.51, "b": 3.829, "c": 7.653, "beta": 116.98}, "sites": [["Rh", "4i", 0.2453, 0, 0.8673], ["Rh", "4i", 0.2517, 0, 0.3787], ["Rh", "4i", 0.5, 0, 0.2534], ["Pt", "2a", 0, 0, 0], ["Al", "2c", 0, 0, 0.5]], "relaxed_in": "r²SCAN", "before_relaxation": {"source": "a calculated one from the Alexandria database", "space_group": "C2/m", "cell": {"a": 8.594, "b": 3.866, "c": 7.731, "beta": 117.04}, "sites": [["Rh", "4i", 0.2452, 0, 0.8675], ["Rh", "4i", 0.2515, 0, 0.3787], ["Rh", "4i", 0.4999, 0, 0.2532], ["Pt", "2a", 0, 0, 0], ["Al", "2c", 0, 0, 0.5]]}}, "values": {"formation_energy_eV_per_atom": -0.271, "energy_above_hull_meV_per_atom": 46, "cohesive_energy_eV_per_atom": 5.51, "band_gap_eV": 0.0, "states_at_fermi_level_per_eV_per_atom": 1.11, "unenhanced_sommerfeld_coefficient_mJ_per_K2_per_mol_of_atoms": 2.62, "density_g_per_cm3": 12.55, "volume_Å3_per_atom": 13.89, "magnetic_order": "none", "formation_energy_with_spin_orbit_eV_per_atom": -0.273, "band_gap_with_spin_orbit_eV": 0.0, "states_at_fermi_level_with_spin_orbit_per_eV_per_atom": 1.11, "dimensions_of_bonding": 3, "is_polar": false, "nearest_neighbours_Å": {"Rh–Al": 2.63, "Rh–Rh": 2.64, "Rh–Pt": 2.7}, "neighbours": {"Rh1": "1 Al at 2.63 Å, 8 Rh at 2.67 to 2.77 Å and 3 Pt (1 at 2.70 and 2 at 2.72 Å) [cuboctahedron]", "Rh2": "8 Rh at 2.64 to 2.70 Å, 3 Al at 2.69 Å and 1 Pt at 2.71 Å [cuboctahedron]", "Rh3": "8 Rh at 2.64 to 2.76 Å, 2 Al at 2.69 Å and 2 Pt at 2.72 Å [cuboctahedron]", "Pt": "12 Rh (2 at 2.70, 2 at 2.71 and 8 at 2.72 Å) [cuboctahedron]", "Al": "12 Rh (2 at 2.63 and 10 at 2.69 Å) [cuboctahedron]"}, "shortest_distances_of_other_pairs_Å": {"Pt–Al": 3.83, "Pt–Pt": 3.83, "Al–Al": 3.83}, "lowest_mixture_of_other_formulas": [{"formula": "Rh", "share_of_atoms": 0.667}, {"formula": "Pt3Al", "space_group": "P4/mbm", "share_of_atoms": 0.167, "formation_energy_eV_per_atom": -0.736, "structure_is_from": "the Materials Project"}, {"formula": "RhAl", "space_group": "Pm-3m", "share_of_atoms": 0.167, "formation_energy_eV_per_atom": -1.167, "structure_is_from": "the Materials Project"}], "energy_above_that_mixture_meV_per_atom": 46}, "notes_on_the_results": {"notes": ["No lower state came from starting with parallel or opposed spins."]}, "run_times": {"relaxation_and_ground_state": ["The learned potential PET-MAD, first guess at the structure, which DFT may not use (8 atoms): 12 s on 4 vCPUs (AMD EPYC).", "r²SCAN single point, 19 runs (8 atoms): from 11 s (320 k-points, light settings) to 33 s (288 k-points, spin-polarised, light settings) on 4 vCPUs (AMD EPYC), summing to 6.2 min.", "r²SCAN single point, 4 runs: from 10 s (16 atoms, 144 k-points, spin-polarised, light settings) to 15 s (16 atoms, 162 k-points, spin-polarised, light settings) on 16 vCPUs (AMD EPYC), summing to 55 s.", "r²SCAN relaxation (8 atoms, 400 k-points, 5 steps): 11 s on 16 vCPUs (AMD EPYC).", "r²SCAN single point with band energies (8 atoms, 400 k-points, bands at 546 k-points): 13 s on 16 vCPUs (AMD EPYC).", "r²SCAN single point with density of states (8 atoms, 192 k-points, 1,536-point k-mesh for the density of states): 9 s on 16 vCPUs (AMD EPYC).", "r²SCAN+SOC single point with density of states (8 atoms, 192 k-points, 1,536-point k-mesh for the density of states): 35 s on 16 vCPUs (AMD EPYC).", "Together these used 58 vCPU-minutes."]}}